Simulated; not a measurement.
{"reaction": "Zr(SiH3)Cl3 → ZrCl3 + SiH3", "what": "Loss of SiH3 from trichloro(silyl)zirconium as a radical, in the gas", "ligands": {"SiH3": "silyl"}, "about": "Each species is calculated as one uncharged molecule in vacuum, in its lowest form found, whatever its form in a real solid, liquid or vapour. Molecules are chosen to fill series, and some have never been made.", "series": ["Loss of SiH3 from M(SiH3)Cl3 as a radical, in the gas", "Loss of X from ZrCl3X as a radical, in the gas", "Loss of SiH3 from Zr(SiH3)Z3 as a radical, in the gas"], "method": {"program": "The DFT code, in Gaussian basis sets, with all electrons and scalar relativity (X2C).", "structures": "Shapes, conformers and spins were searched with the learned potential OrbMol-v2. The lowest few of each spin were then relaxed in PBE0-D3(BJ), which also gave the harmonic vibrations. That used x2c-TZVPPall on C and H, and the energies' basis on other atoms.", "energies": "Single points on those structures, each with a search for lower electronic states, in x2c-TZVPPall (quadruple zeta from K on) with added diffuse functions, and with no counterpoise correction. Open shells are unrestricted, and so is a singlet where that lowers it. Each species has the spin that is lowest in ωB97M-V, which is the main method. ωB97M(2) is a double hybrid. Its second-order term can fail badly for a partly filled d shell, above all in the first row.", "CCSD(T)": "On restricted Hartree–Fock orbitals, in x2c-TZVPPall, plus MP2's change on going to x2c-QZVPPall with added diffuse functions. Hf to Hg instead have cc-pwCVTZ-PP and cc-pwCVQZ-PP, with core potentials. The valence is correlated, with any shells just under it, and the rest is frozen. It isn't extrapolated to a complete basis.", "thermal_terms": "An ideal gas at 1 bar, of rigid rotors with PBE0-D3(BJ)'s unscaled harmonic vibrations. The entropy of modes under about 100 cm⁻¹ is damped by Grimme's formula. Only one conformer counts, so entropies and free energies of floppy molecules are rough. All the methods share these terms, and the spin–orbit shift.", "charges_and_bond_orders": "Intrinsic charges and spin populations come from the DFT code's own form of intrinsic atomic orbitals, and bond orders are Wiberg–Mayer indices in similar orbitals.", "spin_orbit_coupling": "Its shift is that of self-consistent two-component PBE0, in a triple-zeta basis with spin–orbit core potentials on heavy atoms. A light degenerate radical has its first-order lowering instead, and a free F, Cl or Br atom has its hydride's shift plus that lowering (an atom's from the DFT code's built-in PBE atom)."}, "check_against_measurements": "This reaction counts as unchecked, as the check had too few cases like it. On 30 measured transition metals' bond enthalpies (nearly all to F, Cl or methyl, and none of them to Zr or Hf), ωB97M-V is off by a mean of 18 kJ/mol (4.8%), and passes the marks that were set beforehand.", "check_of_the_search": "Of 139 random reactions that were searched again, with 2.5 times the effort and other random starts, 0 of 263 species and 2 of 32 saddles came out over 4 kJ/mol lower. The largest fall in a barrier was 41 kJ/mol (13%). The reaction enthalpies moved by a mean of 0.1 kJ/mol (0.04%). That leaves out 1 whose repeat hadn't ended.", "products_less_reactants": {"enthalpy_at_298_K_kJ_per_mol": {"ωB97M-V": 227.5, "PBE0-D3(BJ)": 225.8, "r²SCAN-D4": 217.5, "ωB97M(2)": 227.1, "CCSD(T)": 229.0}, "agreement": "The 5 values agree on its sign. They span 11 kJ/mol, or 5% of ωB97M-V's.", "its_parts_kJ_per_mol": {"ωB97M-V electronic energy": 234.2, "spin–orbit shift": -0.1, "PBE0-D3(BJ) zero-point energy": -7.8, "heating to 298 K": 1.1}, "PBE0-D3(BJ)_entropy_at_298_K_J_per_mol_K": 153, "ωB97M-V_Gibbs_energy_at_1_bar_kJ_per_mol": {"298 K": 182, "500 K": 150, "700 K": 118}, "D3(BJ)_dispersion's_part_of_PBE0's_value_kJ_per_mol": 10.5}, "the_broken_bond_in_PBE0-D3(BJ)": {"ligand": "SiH3", "distances_Å": {"Zr–Si": 2.726}, "bond_order": 0.92, "relaxed_force_constant_N_per_m": 114, "ligand's_intrinsic_charge_e": -0.22, "ligand's_Bader_charge_e": -0.31, "electronic_energy_to_part_the_unrelaxed_fragments_kJ_per_mol": 243, "their_relaxation_afterwards_kJ_per_mol": {"the rest": -9, "the ligand": -2}}, "ceilings_on_the_rate": {"method": "A rough ceiling, as no path was searched: the equilibrium constant, times the rate at which the two products would rejoin if every collision of hard spheres 5 Å across did so, and at most kT/h. A barrier to rejoining, a change of spin or the need to line up makes the real rate lower, perhaps by powers of ten. It's the forward rate alone, in the high-pressure limit, so a small molecule at a reactor's pressure can be far slower, and a surface far faster. The rates aren't checked against measurements, and an error of 10 kJ/mol changes one 8-fold at 300 °C. The methods share their entropies, whose error can be tenfold too, and isn't in the spread.", "200 °C": {"log10_of_the_rate_per_s": {"ωB97M-V": -7.1, "PBE0-D3(BJ)": -7.0, "r²SCAN-D4": -6.0, "ωB97M(2)": -7.1, "CCSD(T)": -7.3}, "spread_across_methods_in_powers_of_ten": 1.3, "in_ωB97M-V": {"set_by": "the products' parting", "ΔH_kJ_per_mol": 225, "log10_of_the_prefactor_of_exp(−ΔH/RT)_per_s": 17.7}}, "300 °C": {"log10_of_the_rate_per_s": {"ωB97M-V": -2.8, "PBE0-D3(BJ)": -2.6, "r²SCAN-D4": -1.9, "ωB97M(2)": -2.7, "CCSD(T)": -2.9}, "spread_across_methods_in_powers_of_ten": 1.0, "in_ωB97M-V": {"set_by": "the products' parting", "ΔH_kJ_per_mol": 224, "log10_of_the_prefactor_of_exp(−ΔH/RT)_per_s": 17.6}}, "400 °C": {"log10_of_the_rate_per_s": {"ωB97M-V": 0.3, "PBE0-D3(BJ)": 0.4, "r²SCAN-D4": 1.1, "ωB97M(2)": 0.3, "CCSD(T)": 0.2}, "spread_across_methods_in_powers_of_ten": 0.9, "in_ωB97M-V": {"set_by": "the products' parting", "ΔH_kJ_per_mol": 222, "log10_of_the_prefactor_of_exp(−ΔH/RT)_per_s": 17.5}}}, "species": [{"species": "Zr(SiH3)Cl3", "name": "trichloro(silyl)zirconium", "formula": "H3Cl3SiZr", "spin": "singlet", "starts_relaxed": {"by the learned potential": 16, "by DFT, until clearly higher": 3}, "in_PBE0-D3(BJ)": {"bonds_to_the_centre": [{"ligand": "SiH3", "count": 1, "distances_Å": {"Zr–Si": 2.726}, "bond_order": 0.92, "relaxed_force_constant_N_per_m": 114, "ligand's_intrinsic_charge_e": -0.22}, {"ligand": "Cl", "count": 3, "distances_Å": {"Zr–Cl": 2.315}, "bond_order": 1.07, "relaxed_force_constant_N_per_m": 245, "ligand's_intrinsic_charge_e": -0.32}], "angles_degrees": {"Cl–Zr–Cl": [115], "Cl–Zr–Si": [103]}, "centre's_charge_e": {"intrinsic": 1.16, "Bader": 2.12}, "dipole_moment_D": 0.52, "highest_filled_level_eV": -7.69, "orbital_gap_eV": 4.84, "zero_point_energy_kJ_per_mol": 71.8, "entropy_at_298_K_J_per_mol_K": 406, "strongest_harmonic_infrared_bands_[cm⁻¹,km/mol]": [[435, 186], [827, 310], [927, 65], [2179, 52], [2194, 145]], "atoms_Å": "Zr 0.000 0.000 0.000; Si 0.369 -2.001 -1.814; H -0.879 -2.257 -2.589; H 0.755 -3.272 -1.136; H 1.447 -1.652 -2.783; Cl -0.543 1.813 -1.333; Cl 2.060 0.130 1.048; Cl -1.725 -0.807 1.316"}}, {"species": "ZrCl3", "name": "zirconium trichloride", "formula": "Cl3Zr", "spin": "doublet", "⟨S²⟩_in_ωB97M-V": 0.751, "starts_relaxed": {"by the learned potential": 16, "by DFT, until clearly higher": 5}, "in_PBE0-D3(BJ)": {"bonds_to_the_centre": [{"ligand": "Cl", "count": 3, "distances_Å": {"Zr–Cl": 2.327}, "bond_order": 1.03, "relaxed_force_constant_N_per_m": 235, "ligand's_intrinsic_charge_e": -0.36}], "angles_degrees": {"Cl–Zr–Cl": [120]}, "centre's_charge_e": {"intrinsic": 1.07, "Bader": 1.92}, "centre's_intrinsic_spin_population": 1.05, "dipole_moment_D": 0.0, "highest_filled_level_eV": -6.25, "orbital_gap_eV": 3.61, "zero_point_energy_kJ_per_mol": 8.6, "entropy_at_298_K_J_per_mol_K": 342, "strongest_harmonic_infrared_bands_[cm⁻¹,km/mol]": [[423, 245]], "atoms_Å": "Zr 0.000 0.000 0.000; Cl 0.529 -2.262 0.126; Cl -2.108 0.664 -0.728; Cl 1.581 1.598 0.600"}}, {"species": "SiH3", "name": "silyl radical", "formula": "H3Si", "smiles": "[SiH3]", "spin": "doublet", "⟨S²⟩_in_ωB97M-V": 0.751}], "run_times": ["search over shapes, conformers and spins, with the learned potential OrbMol-v2, 3 runs (4 to 8 atoms): 11 to 31 s each on 4 vCPUs (AMD EPYC).", "PBE0-D3(BJ) relaxations and vibrations, in the DFT code, 3 runs (4 to 8 atoms): 9 to 487 s each on 4 vCPUs (AMD EPYC).", "single points in four functionals, with PBE0's charges and bond orders, in the DFT code, 3 runs (4 to 8 atoms): 11 to 165 s each on 4 vCPUs (AMD EPYC).", "PBE0 single points without and with spin–orbit coupling, in the DFT code, 3 runs (4 to 8 atoms): 4 to 27 s each on 4 vCPUs (AMD EPYC).", "CCSD(T) in a triple-zeta basis, and MP2 in a quadruple-zeta one, in the DFT code (8 atoms): 44 s on 16 vCPUs (AMD EPYC).", "CCSD(T) in a triple-zeta basis, and MP2 in a quadruple-zeta one, in the DFT code (4 atoms): 82 s on 8 vCPUs (AMD EPYC).", "CCSD(T) in a triple-zeta basis, and MP2 in a quadruple-zeta one, in the DFT code (4 atoms): 4 s on 4 vCPUs (AMD EPYC).", "PBE0-D3(BJ) single points of the two unrelaxed fragments, in the DFT code (4 atoms): 11 s on 4 vCPUs (AMD EPYC)."]}